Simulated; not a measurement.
{"material": "amorphous SiO₂/largely crystalline HfO₂ with an oxide layer of 50% Nd and 50% Sc, at 3.6×10¹⁴ cations/cm²", "family": "thinner and thicker dipole layers between amorphous silica and largely crystalline hafnia", "design": {"dopant": "Sc", "codopant": "Nd", "share": 50, "cations": 4}, "added_cations_1e14_per_cm2": {"Nd": 1.81, "Sc": 1.81}, "method": "Learned potentials made this structure. NEP89 quenched the two films, and PET-MAD relaxed them, and then, with every mass set to 25 u, melted the middle of the stack at 5000 K, held it at 3200 K for 4.5 ps, cooled it to 1400 K in 9 ps and then to 100 K, and relaxed it. r²SCAN in our DFT code at 500 eV (PAW, Γ point, dipole correction) then relaxed it for up to 12 steps, towards 0.12 eV/Å. Atoms tagged 0 stayed where the potentials put them, and those tagged 2 moved as one body. The undoped stacks' and crystalline oxides' values were calculated beforehand in our DFT code, with the same PAW files. A threshold shift is the vacuum step of a blank, which is the same stack with a layer of HfO₂, less this stack's. The learned potential is poor for open 4f shells, so it melted La in place of Nd, and only the DFT relaxation tells the two apart. There Nd is trivalent, with its 4f electrons held in the core, so their levels are left out of the gap. The blank's layer has as many cations as this one. What HSE06 adds to the blank is taken from a blank with eight. No cell was tested for whether bonds still join the silica to the hafnia.", "check_against_measurements": "At this dose the method failed its check. With La, Al and Y, mean shifts from the blank were 0.165 V off, where predicting no shift gives 0.166, though the three came out in the measured order. From the stack with no layer, which wasn't the check's zero, they were 0.05 V off. The measured values were interpolated or scaled from other doses, and the other elements and quantities are unchecked at this one. No measured shift was compared for Nd. Measured with Sc alone, in other stacks: −0.05 V for a whole film of its oxide, with fixed charge taken out (Adachi et al., ECS Transactions 11(4), 157, 2007).", "limits": "There is no silicon channel, gate metal or fixed charge, and the layer was put at the interface by hand. The potentials have no explicit long-range electrostatics. PET-MAD's energies favour large dipoles more than r²SCAN's do, so it probably exaggerates differences between layers. The slab's free faces can set its gap. The melt's height is fixed by an assumed volume for each oxide, which the added thickness mostly repeats.", "note": "This is one small glass. Its step scatters from glass to glass by 0.6 to 1.2 V, depending on the layer, so only the mean of many is a prediction. A state's shares are as our DFT code divides it among the atoms, and another division would give other shares.", "caution": "Some of these results are doubtful; see the notes after them.", "zero_of_the_shifts": "The blank only adds HfO₂ to HfO₂, which should shift nothing, yet its vacuum step lies 0.21 ± 0.05 V from that of the stack with no layer, for an unknown cause. So the zero of these shifts is unsure by about that much, and those from the blank were mostly more negative than the measured ones.", "threshold_shift_of_all_cells_V": {"mean": -0.239, "standard_error": 0.07, "cells": 127, "mean_from_the_stack_with_no_layer": -0.028}, "r2SCAN": {"vacuum_step_hafnia_less_silica_eV": -2.979, "slab_gap_eV": 3.109, "highest_filled_state_shares": {"Si": 0.04, "O": 0.96, "Hf": 0.0, "Nd": 0.01, "Sc": 0.0}, "lowest_empty_state_shares": {"Si": 0.0, "O": 0.39, "Hf": 0.61, "Nd": 0.0, "Sc": 0.0}, "threshold_shift_V": 1.323, "largest_force_left_eV_per_angstrom": 0.097, "dopants": {"Nd": {"effective_coordination_number": 4.03, "oxygen_bond_angstrom": 2.31, "share_of_its_oxygens_on_Si": 0.7, "share_of_its_oxygens_on_Hf": 0.4}, "Sc": {"effective_coordination_number": 4.37, "oxygen_bond_angstrom": 2.027, "share_of_its_oxygens_on_Si": 0.44, "share_of_its_oxygens_on_Hf": 0.56}}, "Si_O_Si_bridges": 43, "oxygens_on_one_Si": 10, "O_O_bonds": 0}, "structure_from_the_learned_potentials": {"cell_angstrom": [10.5, 10.5, 28.0], "elements": "Si O O Si O O Si O O O O O O O O O O O Si Si O Si O O O O Si Si O O Si O O Si Si O Si O Si Si O O O O Si Si O O O O O O O Si Si O O O Si Si Si O O Si O O O Si O O O Si O O O O Hf O O O O Hf O O O O Hf O O O O O O Hf O Hf O O Hf O O O O Hf Hf Hf Hf Hf O Hf Hf Hf Hf O Hf Hf Hf O Hf O O O O Hf O Hf O O O O O O O O O O Hf O O Hf O Hf O O O O Nd O Sc O O Nd Sc O", "tags": "0010011010001101100100001001101110110010011110000110110111001001011101011112112111121122221212222122122211212111212211221112211122121222112221121111111111", "positions_angstrom": [[9.808, 4.388, 6.152], [6.827, 3.411, 7.946], [9.852, 7.002, 12.128], [0.954, 9.727, 6.6], [6.502, 7.398, 5.604], [4.614, 6.866, 10.264], [2.972, 4.487, 9.326], [2.878, 5.903, 8.508], [8.535, 7.656, 9.943], [0.759, 0.532, 5.614], [5.803, 4.938, 6.156], [9.678, 7.114, 7.608], [4.004, 6.535, 13.014], [4.309, 1.396, 11.748], [9.866, 4.404, 7.767], [2.894, 8.349, 9.144], [9.824, 2.505, 13.926], [4.779, 7.23, 7.441], [6.358, 0.833, 6.588], [7.477, 9.717, 12.694], [8.28, 4.0, 5.758], [10.03, 7.358, 6.044], [0.396, 3.266, 5.66], [7.738, 0.859, 7.486], [6.271, 4.442, 10.44], [0.888, 8.255, 5.918], [6.811, 3.658, 6.35], [9.568, 8.232, 11.051], [2.775, 9.772, 11.33], [4.859, 0.7, 7.304], [10.491, 4.071, 9.22], [2.793, 5.379, 19.006], [6.709, 2.676, 12.313], [3.263, 0.778, 7.738], [5.84, 3.413, 9.232], [3.214, 4.813, 10.928], [3.914, 7.117, 8.784], [10.159, 9.804, 7.622], [5.889, 1.527, 11.424], [6.037, 6.415, 6.799], [4.265, 3.652, 8.765], [0.388, 4.78, 12.864], [6.013, 1.938, 9.871], [1.585, 3.724, 9.082], [3.606, 6.304, 11.481], [0.844, 1.93, 6.465], [7.196, 6.24, 7.958], [6.655, 10.052, 5.607], [10.175, 5.834, 5.478], [1.653, 1.611, 11.431], [10.436, 5.416, 10.2], [2.39, 1.992, 7.028], [0.471, 8.793, 10.453], [2.968, 0.865, 10.962], [7.415, 8.677, 6.001], [8.948, 9.406, 11.989], [9.681, 3.005, 10.054], [3.21, 0.924, 9.345], [9.21, 0.554, 8.134], [8.287, 7.394, 8.376], [0.26, 3.839, 14.227], [6.299, 2.237, 5.743], [8.869, 8.301, 5.357], [2.086, 8.553, 10.538], [10.222, 1.77, 7.664], [8.493, 4.63, 11.896], [6.636, 0.128, 11.651], [6.899, 4.307, 11.96], [7.6, 8.695, 7.643], [9.055, 0.345, 9.691], [2.43, 9.941, 7.268], [9.884, 5.4, 11.716], [3.058, 7.91, 18.329], [10.087, 8.584, 15.125], [6.15, 5.291, 18.983], [6.264, 8.983, 22.632], [6.016, 3.972, 17.034], [7.861, 0.244, 13.9], [2.766, 8.986, 22.634], [8.344, 8.201, 17.522], [6.067, 7.788, 18.509], [8.147, 1.874, 14.987], [4.537, 10.235, 17.088], [4.511, 6.58, 20.63], [4.514, 5.372, 16.766], [6.351, 5.241, 13.121], [4.509, 2.583, 22.206], [9.763, 6.544, 22.591], [1.013, 9.305, 20.821], [2.763, 3.731, 22.643], [6.413, 2.58, 18.417], [6.26, 1.29, 22.577], [2.712, 0.521, 18.879], [2.763, 10.42, 21.1], [1.005, 1.335, 20.621], [6.265, 10.421, 21.104], [4.509, 1.33, 20.62], [2.492, 8.472, 15.459], [9.764, 10.424, 21.107], [9.764, 8.988, 22.638], [0.681, 8.46, 17.805], [4.514, 9.303, 20.815], [8.013, 1.334, 20.624], [4.515, 7.837, 22.21], [9.767, 9.482, 16.777], [8.139, 1.503, 18.466], [1.01, 2.582, 22.211], [0.812, 1.518, 18.522], [6.258, 3.731, 22.634], [1.253, 6.716, 18.524], [7.816, 6.544, 18.512], [9.903, 4.237, 17.275], [8.016, 7.837, 22.211], [1.229, 3.19, 17.543], [6.261, 5.171, 21.11], [2.762, 5.172, 21.116], [4.484, 6.49, 18.483], [4.159, 2.811, 17.258], [1.014, 7.839, 22.216], [9.761, 1.292, 22.581], [1.207, 5.73, 16.809], [9.662, 2.82, 18.971], [6.604, 2.979, 15.437], [9.763, 5.174, 21.117], [8.016, 6.583, 20.629], [2.542, 9.457, 17.087], [9.714, 0.165, 18.882], [6.379, 0.114, 18.934], [8.014, 4.057, 20.824], [8.017, 9.306, 20.818], [5.945, 7.962, 15.69], [2.763, 6.544, 22.587], [7.924, 0.2, 16.65], [2.759, 1.289, 22.572], [1.012, 4.058, 20.829], [6.266, 6.541, 22.581], [6.404, 9.183, 17.075], [0.946, 0.316, 16.844], [4.508, 4.054, 20.818], [8.011, 2.585, 22.211], [9.76, 3.734, 22.643], [4.668, 1.27, 18.451], [9.823, 5.74, 18.836], [1.009, 6.585, 20.633], [9.031, 2.408, 16.71], [1.775, 3.771, 14.814], [9.933, 1.364, 11.462], [9.878, 4.697, 15.293], [5.744, 6.971, 13.887], [2.211, 7.201, 11.432], [6.738, 8.357, 12.995], [1.075, 7.091, 14.463], [2.669, 4.152, 16.557], [7.89, 5.022, 17.19]]}, "structure_after_r2SCAN": {"cell_angstrom": [10.5, 10.5, 28.0], "elements": "Si O O Si O O Si O O O O O O O O O O O Si Si O Si O O O O Si Si O O Si O O Si Si O Si O Si Si O O O O Si Si O O O O O O O Si Si O O O Si Si Si O O Si O O O Si O O O Si O O O O Hf O O O O Hf O O O O Hf O O O O O O Hf O Hf O O Hf O O O O Hf Hf Hf Hf Hf O Hf Hf Hf Hf O Hf Hf Hf O Hf O O O O Hf O Hf O O O O O O O O O O Hf O O Hf O Hf O O O O Nd O Sc O O Nd Sc O", "tags": "0010011010001101100100001001101110110010011110000110110111001001011101011112112111121122221212222122122211212111212211221112211122121222112221121111111111", "positions_angstrom": [[9.808, 4.388, 6.152], [6.827, 3.411, 7.946], [9.958, 6.918, 12.06], [0.954, 9.727, 6.6], [6.502, 7.398, 5.604], [4.598, 6.817, 10.268], [2.948, 4.461, 9.271], [2.878, 5.903, 8.508], [8.557, 7.611, 9.945], [0.759, 0.532, 5.614], [5.803, 4.938, 6.156], [9.678, 7.114, 7.608], [3.928, 6.33, 12.979], [4.419, 1.344, 11.739], [9.866, 4.404, 7.767], [2.917, 8.355, 9.158], [9.876, 2.253, 13.52], [4.779, 7.23, 7.441], [6.358, 0.833, 6.588], [7.426, 9.519, 12.512], [8.28, 4.0, 5.758], [10.03, 7.358, 6.044], [0.396, 3.266, 5.66], [7.738, 0.859, 7.486], [6.246, 4.337, 10.458], [0.888, 8.255, 5.918], [6.811, 3.658, 6.35], [9.619, 8.164, 11.025], [2.804, 9.773, 11.354], [4.859, 0.7, 7.304], [10.508, 4.019, 9.187], [2.904, 5.094, 18.614], [6.907, 2.485, 12.206], [3.263, 0.778, 7.738], [5.827, 3.362, 9.208], [3.126, 4.762, 10.881], [3.914, 7.117, 8.784], [10.159, 9.804, 7.622], [5.979, 1.394, 11.316], [6.037, 6.415, 6.799], [4.265, 3.652, 8.765], [0.469, 4.649, 12.661], [6.016, 1.865, 9.784], [1.59, 3.676, 8.992], [3.571, 6.218, 11.428], [0.844, 1.93, 6.465], [7.196, 6.24, 7.958], [6.655, 10.052, 5.607], [10.175, 5.834, 5.478], [1.781, 1.662, 11.438], [10.458, 5.411, 10.09], [2.39, 1.992, 7.028], [0.506, 8.818, 10.465], [3.056, 0.862, 10.966], [7.415, 8.677, 6.001], [8.966, 9.324, 11.944], [9.762, 2.991, 10.13], [3.242, 0.896, 9.348], [9.21, 0.554, 8.134], [8.287, 7.394, 8.376], [0.337, 3.558, 13.9], [6.299, 2.237, 5.743], [8.869, 8.301, 5.357], [2.122, 8.567, 10.546], [10.222, 1.77, 7.664], [8.484, 4.668, 11.845], [6.615, -0.068, 11.451], [6.95, 4.156, 11.922], [7.6, 8.695, 7.643], [9.026, 0.296, 9.672], [2.43, 9.941, 7.268], [9.914, 5.321, 11.595], [3.157, 7.62, 17.919], [10.256, 8.324, 14.748], [6.218, 4.973, 18.592], [6.356, 8.664, 22.235], [6.063, 3.687, 16.708], [7.698, -0.003, 13.775], [2.858, 8.667, 22.237], [8.451, 7.848, 17.11], [6.204, 7.491, 18.247], [8.169, 1.694, 14.597], [4.646, 9.961, 16.724], [4.603, 6.262, 20.233], [4.586, 5.086, 16.389], [6.316, 4.97, 13.127], [4.601, 2.264, 21.809], [9.854, 6.226, 22.194], [1.105, 8.986, 20.424], [2.855, 3.412, 22.246], [6.496, 2.247, 18.042], [6.352, 0.971, 22.18], [2.797, 0.22, 18.5], [2.855, 10.101, 20.703], [1.097, 1.016, 20.224], [6.357, 10.102, 20.707], [4.601, 1.011, 20.223], [2.681, 8.259, 15.057], [9.856, 10.106, 20.71], [9.856, 8.669, 22.242], [0.795, 8.178, 17.43], [4.606, 8.984, 20.418], [8.105, 1.015, 20.228], [4.606, 7.518, 21.813], [9.868, 9.168, 16.389], [8.219, 1.164, 18.079], [1.102, 2.264, 21.814], [0.904, 1.2, 18.123], [6.35, 3.412, 22.236], [1.356, 6.418, 18.1], [7.916, 6.228, 18.121], [9.964, 3.887, 16.945], [8.108, 7.518, 21.814], [1.316, 2.914, 17.217], [6.353, 4.852, 20.713], [2.853, 4.853, 20.719], [4.587, 6.228, 18.08], [4.22, 2.528, 16.93], [1.105, 7.52, 21.819], [9.853, 0.973, 22.184], [1.346, 5.472, 16.373], [9.731, 2.496, 18.595], [6.624, 2.71, 15.122], [9.855, 4.856, 20.72], [8.108, 6.264, 20.232], [2.652, 9.185, 16.688], [9.817, -0.152, 18.516], [6.459, -0.211, 18.577], [8.105, 3.738, 20.427], [8.109, 8.987, 20.421], [5.931, 7.603, 15.539], [2.855, 6.225, 22.19], [8.019, -0.146, 16.371], [2.851, 0.97, 22.175], [1.104, 3.739, 20.432], [6.358, 6.222, 22.184], [6.519, 8.899, 16.813], [1.041, 0.03, 16.45], [4.6, 3.735, 20.422], [8.103, 2.266, 21.814], [9.852, 3.415, 22.246], [4.748, 0.976, 18.068], [9.93, 5.431, 18.45], [1.101, 6.267, 20.236], [9.111, 2.058, 16.333], [1.83, 3.393, 14.483], [10.132, 1.194, 11.321], [9.902, 4.306, 14.992], [5.739, 6.754, 13.74], [2.222, 7.205, 11.452], [6.72, 8.133, 12.776], [1.295, 6.882, 14.016], [2.748, 3.862, 16.183], [7.965, 4.691, 16.841]]}, "notes_on_the_results": {"known_limit": "Where our DFT code holds a lanthanide's 4f shell in the core, it uses pslibrary's PAW files with an added f projector. That projector was set by agreement with VASP, so a repeat in VASP isn't wholly independent. "}, "run_times": ["melt and quench of 2 cells with the learned potential PET-MAD, 64 runs (154 atoms): 2,997 to 4,966 s each on 4 vCPUs (AMD EPYC, Intel Xeon).", "r²SCAN relaxation in our DFT code, 128 runs (154 atoms): 98 to 805 s each on 16 vCPUs (AMD EPYC, Intel Xeon).", "HSE06 single point in our DFT code, 4 runs (154 atoms): 372 to 585 s each on 16 vCPUs (AMD EPYC)."]}